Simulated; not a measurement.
{"formula": "SrCaBiF2", "space_group": "I4mm", "property": "orbital make-up of the electronic states", "method": {"name": "r²SCAN, with Löwdin's projections of the states", "program": "our DFT code", "known_error": "In our tests on 61 crystals, our DFT code and VASP agreed within 0.05 eV on a centre and 1 point on a share nine times in ten, but another choice of orbitals often changes a share by 10 to 60% of itself, and typically moves a centre by 0.1 eV, or by 0.3 for an early metal's d and 0.7 for a metal's p."}, "notes": ["Our DFT code projects the states on free atoms' orbitals, made orthogonal by Löwdin's method, and our own script averages over energy, so counts and shares are approximate.", "A shell's centre is the mean energy of the middle 80% of its filled states, over all its element's atoms, and its marks are the means around their 10% and 90% points. Its count includes its share of the bonds, so a formally empty shell has one too.", "What a shell has below the lowest energy that is counted, as in the 2s bands of N, O and F, is left out, so its count can be short.", "Energies are from the Fermi level, and states are counted down to −12 eV, or −17 for Bi 6s. A shell may have gaps between its marks, so its centre is a mean and needn't be a level. Weight in a distant band can pull a mark far out, and the centre too.", "Densities of states are of both spins, and are converged to about 5%, except beside narrow peaks and in dips. Those at the Fermi level are averaged over about 0.1 eV, so beside a steep edge they take in its tail.", "The rest of the states lies in shells that aren't named, such as most elements' outer s, or in no orbital, as between the atoms. Most metals' empty p shells aren't projected on, so their neighbours' counts and shares take in part of that weight.", "The empty d shells of Sr and Ca are projected on for the shares, and not for the counts.", "The d shells of Sr and Ca are wide enough to take in part of the neighbours' states, so their weight at the Fermi level can be too high.", "These states are calculated without spin–orbit coupling, which would split Bi 6p."], "values": {"filled_shells": {"Bi 6s": {"electrons_per_atom": 1.9, "centre_eV": -10.52, "lower_mark_eV": -11.0, "upper_mark_eV": -9.3}, "Bi 6p": {"electrons_per_atom": 4.4, "centre_eV": -1.89, "lower_mark_eV": -3.0, "upper_mark_eV": -0.8}, "F 2p": {"electrons_per_atom": 5.8, "centre_eV": -7.13, "lower_mark_eV": -7.7, "upper_mark_eV": -6.4}}, "states_at_the_fermi_level_per_eV_per_atom": 0.13, "mean_states_per_eV_per_atom_in_ranges_from_the_fermi_level": {"−1.5 to 0 eV": 0.21, "−0.3 to 0 eV": 0.13, "0 to 0.3 eV": 0.13, "0 to 1.5 eV": 0.13}, "shares_at_the_fermi_level_percent": {"Bi 6p": 73, "Sr 4d": 10, "Ca 3d": 9, "Bi 6s": 2, "F 2p": 1, "the rest": 5}, "states_at_the_fermi_level_per_eV_per_atom_of_its_element": {"Sr 4d": 0.067, "Ca 3d": 0.061, "Bi 6s": 0.014, "Bi 6p": 0.48, "F 2p": 0.002}}, "structure": {"cell": {"a": 3.958, "c": 14.033}, "sites": [["Sr", "2a", 0, 0, 0], ["Ca", "2a", 0, 0, 0.3068], ["Bi", "2a", 0, 0, 0.6572], ["F", "4b", 0, 0.5, 0.3952]], "relaxed_in": "r²SCAN", "starting_structure": "a calculated one from the Alexandria database"}, "ground_state": {"method": "r²SCAN", "program": "our DFT code", "energy_above_hull_meV_per_atom": 13, "magnetic_order": "none"}, "notes_on_the_results": {"notes": ["Within 1.5 eV of the Fermi level the density of states, per eV and atom and averaged over about 0.1 eV, is highest (0.65) at the lower end of that range. Within 1.5 eV of the Fermi level it is lowest (0.001) at the upper end of that range."]}, "run_times": {"this_property": ["Our DFT code, r²SCAN single point with density of states, 2 runs (5 atoms, 9×9×9 k-mesh, 17×17×17 k-mesh for the density of states): 16 to 18 s each on 16 vCPUs (AMD EPYC).", "Of these, the runs added for the analysis of the shells (methods run: r²SCAN) used 4.3 vCPU-minutes.", "Of these, the runs added for the analysis of the Fermi level (methods run: r²SCAN) used 4.8 vCPU-minutes.", "A calculation may also rest on runs that weren't added for it."]}}